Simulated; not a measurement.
{"formula": "AgAlSeS", "space_group": "Cc", "property": "piezoelectric response", "method": {"name": "r²SCAN, from the Berry phases and stresses of strained cells, the Born charges and the vibrations at Γ, at 0 K", "program": "dft", "known_error": "In our tests of r²SCAN on three crystals like wurtzite, d₃₃ was 2 to 20% from the measured one, and a soft crystal's coefficients, or those whose electrons' and atoms' parts largely cancel, can be much further off."}, "notes": ["The coefficients are the independent ones of one domain, in Voigt's notation, with x along a and y in the plane of a and b. e is for a held strain, and d for a free crystal.", "The remaining notes are on the crystal's structure and ground state.", "r²SCAN puts Cu's and Ag's filled d levels too high, so such a compound's gap is typically 0.6 to 1.1 eV too narrow, and can close."], "values": {"largest_longitudinal_e_C_per_m2": 0.3, "largest_longitudinal_d_pC_per_N": 6.3, "largest_shear_d_pC_per_N": 14.3, "size_of_hydrostatic_d_pC_per_N": 0.6, "largest_longitudinal_g_mV_m_per_N": 83.0, "largest_thickness_coupling_k2_percent": 1.2, "largest_shear_thickness_coupling_k2_percent": 5.3, "largest_clamped_film_e31f_C_per_m2": 0.36, "largest_harvesting_figure_GPa": 1.8, "e_C_per_m2": {"e11": -0.06, "e12": 0.03, "e13": 0.02, "e15": -0.3, "e24": 0.32, "e26": 0.04, "e31": -0.08, "e32": 0.12, "e33": 0.02, "e35": 0.05}, "d_pC_per_N": {"d11": -2.0, "d12": 0.9, "d13": 0.5, "d15": -13.0, "d24": 13.7, "d26": 4.4, "d31": -1.6, "d32": 1.8, "d33": 0.2, "d35": 1.6}, "elastic_constants_GPa": {"C11": 96.0, "C12": 41.5, "C13": 54.4, "C22": 98.7, "C23": 56.3, "C33": 74.3, "C44": 23.7, "C55": 23.7, "C66": 14.5, "C15": -4.8, "C25": 1.0, "C35": -2.8, "C46": -1.8}}, "structure": {"cell": {"a": 8.291, "b": 8.303, "c": 6.678, "beta": 127.37}, "sites": [["Ag", "4a", 0, 0.1411, 0], ["Al", "4a", 0.0155, 0.3801, 0.5005], ["Se", "4a", 0.1541, 0.1401, 0.7466], ["S", "4a", 0.1167, 0.4012, 0.2538]], "relaxed_in": "r²SCAN", "starting_structure": "a calculated one, made by putting other elements into a structure from the Materials Project or the Crystallography Open Database and relaxing it with the learned potential PET-OMat"}, "ground_state": {"method": "r²SCAN", "program": "dft", "energy_above_hull_meV_per_atom": 4, "magnetic_order": "none"}, "notes_on_the_results": {"notes": ["The longitudinal e is largest in size along (x, y, z) = (0.06, 0.81, 0.58), at +0.30 C/m². Of that, −0.62 comes from the electrons with the atoms held, and +0.92 from the atoms' shifts.", "A plate's most nearly longitudinal thickness vibration has a coupling k² of up to 1.2%, with the plate's normal along (x, y, z) = (0.08, 0.80, 0.60). Along it, the static permittivity with the cell held is 8.1, and the stiffness against stretching is 97 GPa. A shear thickness vibration's k² is up to 5.3%, with the normal along (x, y, z) = (−1.00, 0.00, 0.09).", "In a film that its substrate holds in the plane, the transverse coefficient e₃₁,f, which is the charge on its faces for a stretch in the plane, is up to 0.36 C/m² in size, with the film's normal along (x, y, z) = (−0.75, 0.00, 0.67). The harvesting figure e₃₁,f²/ε is up to 1.8 GPa, with the normal along (x, y, z) = (−0.74, 0.00, 0.67), where the film's relative permittivity is 8.0.", "In size, the largest longitudinal d is 6.3 pC/N, along (x, y, z) = (0.87, 0.00, 0.49). The largest voltage coefficient g of a plate with electrodes on its faces, which is d over the free crystal's permittivity, both along its normal, is 83.0 mV m/N, along (x, y, z) = (0.11, 0.81, 0.58). The largest shear coefficient of any cut is 14.3 pC/N in size, with the field along b, and the shear in a plane that contains the field. The hydrostatic coefficient, which is the polarisation that an equal pressure on all sides gives, is 0.6 pC/N in size."]}, "run_times": {"this_property": ["r²SCAN DFPT Γ-point phonons, permittivity and Born charges with their ground state (8 atoms, 80 k-points, 288-point k-mesh for the field's response in a reduced basis): 3.1 min on 16 vCPUs (AMD EPYC).", "r²SCAN single point with Berry-phase polarisation, 9 runs (8 atoms, 100 k-points): 19 to 46 s each on 4 vCPUs (AMD EPYC), summing to 4.9 min.", "Together these used 69 vCPU-minutes."]}}